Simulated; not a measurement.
{"formula": "PbEu2SnTe4", "space_group": "P4/mmm", "property": "relaxed structure and formation energy", "method": {"name": "r²SCAN+rVV10", "program": "dft"}, "notes": ["A learned potential took the relaxation's first steps, and DFT finished it. No distortion of lower symmetry was looked for, except any that an order of spins or orbitals brings, so the crystal may be unstable against one.", "The values with spin–orbit coupling rest on a further run, with no atom moved and the spins started along c. All the others leave it out. In our tests on four compounds of Pb, formation energies lay 0.12 eV per atom below measured enthalpies on average without the coupling, and 0.03 below with it.", "The hull is built from a list of measured and predicted phases of these elements, in the same method. Most of those were relaxed by a learned potential and then loosely by DFT, which in a few left the potential's cell as it was.", "Without spin–orbit coupling, which lowers free atoms of Tl, Pb, Bi and Po, the cohesive energy is too high.", "A label such as Te1 counts that element's sites, in the structure's order.", "Our list of phases has no other structure of this formula, so none was compared.", "r²SCAN can make the volume of a compound of divalent Eu 5% too small.", "Its gap is called direct or indirect in the zone of the magnetic cell, which is twice as large as the crystal's primitive cell and folds its bands. r²SCAN puts europium's filled 4f states too high, so the real gap may be much wider than r²SCAN's.", "With spin–orbit coupling a gap in r²SCAN+rVV10 is usually too narrow, so it needn't be nearer the real one than the gap without.", "r²SCAN+rVV10 can choose the wrong magnetic order, or give one to a crystal that really has none."], "values": {"formation_energy_eV_per_atom": -1.168, "energy_above_hull_meV_per_atom": 12, "cohesive_energy_eV_per_atom": 3.84, "band_gap_eV": 0.17, "gap_is_direct": false, "least_direct_gap_eV": 0.18, "density_g_per_cm3": 6.95, "volume_Å3_per_atom": 34.05, "magnetic_order": "antiferromagnetic", "kind_of_order_is_decided_in_this_method": true, "net_moment_μB_per_formula_unit": 0.0, "formation_energy_with_spin_orbit_eV_per_atom": -1.141, "band_gap_with_spin_orbit_eV": 0.0, "dimensions_of_bonding": 3, "is_polar": false, "nearest_neighbours_Å": {"Sn–Te": 3.21, "Eu–Te": 3.24, "Pb–Te": 3.24}, "neighbours": {"Pb": "6 Te (4 at 3.24 and 2 at 3.28 Å) [PbTe₆ octahedron]", "Eu": "6 Te (5 at 3.24 and 1 at 3.25 Å) [EuTe₆ octahedron]", "Sn": "6 Te (2 at 3.21 and 4 at 3.24 Å) [SnTe₆ octahedron]", "Te1": "4 Pb at 3.24 Å and 2 Eu at 3.25 Å", "Te2": "4 Sn at 3.24 Å and 2 Eu at 3.24 Å", "Te3": "1 Sn at 3.21 Å, 4 Eu at 3.24 Å and 1 Pb at 3.28 Å"}, "lowest_mixture_of_other_formulas": [{"formula": "EuTe", "space_group": "Fm-3m", "share_of_atoms": 0.5, "formation_energy_eV_per_atom": -1.973, "structure_is_from": "the Materials Project"}, {"formula": "PbTe", "space_group": "Fm-3m", "share_of_atoms": 0.25, "formation_energy_eV_per_atom": -0.489, "structure_is_from": "the Materials Project"}, {"formula": "SnTe", "space_group": "Fm-3m", "share_of_atoms": 0.25, "formation_energy_eV_per_atom": -0.283, "structure_is_from": "the Materials Project"}], "energy_above_that_mixture_meV_per_atom": 12}, "structure": {"cell": {"a": 4.58, "c": 12.985}, "sites": [["Pb", "1a", 0, 0, 0], ["Eu", "2h", 0.5, 0.5, 0.2504], ["Sn", "1b", 0, 0, 0.5], ["Te", "1c", 0.5, 0.5, 0], ["Te", "1d", 0.5, 0.5, 0.5], ["Te", "2g", 0, 0, 0.253]], "relaxed_in": "r²SCAN+rVV10", "before_relaxation": {"source": "a calculated one, made by putting other elements into a structure from the Materials Project or the Crystallography Open Database and relaxing it with the learned potential PET-OMat", "space_group": "P4/mmm", "cell": {"a": 4.638, "c": 13.139}, "sites": [["Pb", "1a", 0, 0, 0], ["Eu", "2h", 0.5, 0.5, 0.2507], ["Sn", "1b", 0, 0, 0.5], ["Te", "1c", 0.5, 0.5, 0], ["Te", "1d", 0.5, 0.5, 0.5], ["Te", "2g", 0, 0, 0.2529]]}}, "notes_on_the_results": {"notes": ["Through its 6 Te, Pb shares edges with 4 Pb and 8 Eu, and corners with 4 Pb (Pb–Te–Pb 180°) and 2 Sn. Through its 6 Te, Eu shares edges with 4 Pb, 4 Eu and 4 Sn, and corners with 6 Eu (Eu–Te–Eu 179 to 180°). Through its 6 Te, Sn shares edges with 8 Eu and 4 Sn, and corners with 2 Pb and 4 Sn (Sn–Te–Sn 180°).", "The formation energy is relative to fcc Pb, distorted bcc Eu (antiferromagnetic in r²SCAN+rVV10), grey Sn and trigonal Te.", "With spin–orbit coupling it has no gap, as the valence and conduction bands overlap by at least 0.10 eV."], "on_the_method": {"known_error": "On compounds with a large volume per atom in our tests, it missed measured formation enthalpies by 0.06 eV per atom and volumes by 1.7% on average. Its competing phases and elements may have used any of our builds. Put on one zero, their energies agreed within 0.13 meV per atom in nine of ten, but about one magnetic run in fifty ended in another state."}}, "run_times": {"relaxation_and_ground_state": ["r²SCAN+rVV10 single point, 3 runs (8 atoms, spin-polarised): from 13 s (32 k-points) to 21 s (128 k-points, light settings) on 4 vCPUs (Intel Xeon), summing to 53 s.", "r²SCAN+rVV10 single point, 13 runs (spin-polarised): from 7 s to 21 s (both of those: 16 atoms, 64 k-points, light settings) on 16 vCPUs, summing to 2.7 min.", "r²SCAN+rVV10 relaxation (8 atoms, 128 k-points, spin-polarised, 4 steps): 17 s on 16 vCPUs (Intel Xeon).", "r²SCAN+rVV10 single point with band energies, 5 runs (16 atoms, spin-polarised): from 19 s (30 k-points, bands at 8 k-points) to 49 s (192 k-points, bands at 77 k-points) on 16 vCPUs (Intel Xeon), summing to 2.8 min.", "r²SCAN+rVV10+SOC single point with band energies (16 atoms, 30 k-points, bands at 8 k-points): 62 s on 16 vCPUs (Intel Xeon).", "Together these used 1.9 vCPU-hours."]}}